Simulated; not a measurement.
{"formula": "Hf2Rh3In2", "space_group": "R-3m", "property": "plasma frequency and Fermi velocity", "method": {"name": "r²SCAN", "program": "The DFT code and BoltzTraP2 26.3.1", "known_error": "In our tests on 28 metals, its plasma frequencies missed the measured ones by 13% in the median and were mostly too high, most of all in the magnets Fe and FeSn, at 1.7 and 2.6 times the measured."}, "notes": ["BoltzTraP2 interpolated the bands from 512 irreducible k-points. The sums over the Fermi surface are at 300 K, without spin–orbit coupling. The plasma frequency is Drude's, unscreened. All electrons are taken to have one mean free path λ, which isn't calculated. Correlations that make electrons heavier are left out."], "values": {"plasma_frequency_eV": 3.54, "rms_fermi_velocity_1e5_m_per_s": 5.69, "resistivity_times_mean_free_path_1e-16_ohm_m2": 23.6, "lowest_plasma_frequency_eV": 3.31, "highest_plasma_frequency_eV": 3.94, "resistivity_times_mean_free_path_along_best_axis_1e-16_ohm_m2": 18.7, "resistivity_times_mean_free_path_along_worst_axis_1e-16_ohm_m2": 27.2}, "structure": {"cell": {"a": 4.56, "c": 21.635}, "sites": [["Hf", "6c", 0, 0, 0.381], ["Rh", "3a", 0, 0, 0], ["Rh", "6c", 0, 0, 0.2579], ["In", "6c", 0, 0, 0.1299]], "relaxed_in": "r²SCAN", "starting_structure": "a calculated one from the Alexandria database"}, "ground_state": {"method": "r²SCAN", "program": "dft", "energy_above_hull_meV_per_atom": 0, "magnetic_order": "none"}, "notes_on_the_results": {"notes": ["The plasma frequency is 3.31 eV in the ab plane and 3.94 along c, with a root mean square of 3.54. On their own k-mesh, these sums have 0.27 states per eV and atom at the Fermi level.", "The resistivity times λ is 27.2 × 10⁻¹⁶ Ω m² in the ab plane and 18.7 along c, with a harmonic mean of 23.6."]}, "run_times": {"this_property": ["r²SCAN single point with band energies, 2 runs (7 atoms, 392 k-points): 14 s (bands at 72 k-points) and 23 s (bands at 169 k-points) on 4 vCPUs (AMD EPYC).", "r²SCAN single point with band energies, 3 runs (7 atoms, 392 k-points): from 12 s (bands at 512 k-points) to 17 s (bands at 320 k-points) on 16 vCPUs (AMD EPYC), summing to 42 s.", "BoltzTraP2, band interpolation and Boltzmann transport, 3 runs (7 atoms, 4 bands): from 7 s (72 irreducible k-points) to 8 s (512 irreducible k-points) on 4 vCPUs (AMD EPYC), summing to 23 s.", "Together these used 15 vCPU-minutes."]}}